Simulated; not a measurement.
{"formula": "Fe2(SeO3)3", "space_group": "P6_3/m", "property": "shifts of the vibrations at Γ with pressure", "method": {"name": "harmonic modes at Γ, from force constants by displacements in r²SCAN+U, in cells with 2% less and more volume, with the shape and atoms relaxed, in the same magnetic order", "program": "The DFT code, with our own scripts for the modes and their slopes", "known_error": "We haven't tested a magnet's slopes against measurement, but in 14 insulators without moments, half of 62 measured slopes, all under 10 cm⁻¹ per GPa, were met within 0.4."}, "notes": ["A Grüneisen parameter is −d ln ν/d ln V, and a slope is that times the frequency over the bulk modulus, both at zero pressure and 0 K.", "In our tests, two codes' Grüneisen parameters differed by up to 0.15 for lines above 170 cm⁻¹, and mostly by up to 0.4 for those from 90 to 150, and none under 90 was compared. For a line near 90 cm⁻¹ that pressure softens fast, they were −5.9 and −4.4.", "Polar modes are taken at their transverse frequencies.", "The remaining notes are on the crystal's structure and ground state.", "In our tests on oxides, the gap in r²SCAN with a U missed measured ones by 0.5 eV on average, and was about as often too wide as too narrow.", "r²SCAN+U can choose the wrong magnetic order, or give one to a crystal that really has none."], "values": {"highest_mode_slope_cm-1_per_GPa": 2.3, "highest_mode_gruneisen_parameter": 0.07, "least_gruneisen_parameter_of_modes_from_50_cm-1": -0.1, "modes": [{"frequency_cm-1": 75, "symmetry": "Bg", "allowed_in": "neither Raman nor infrared", "gruneisen_parameter": 1.6, "slope_cm-1_per_GPa": 4.1, "kinetic_energy_and_motion": "O 61%, Fe 24%, Se 15%"}, {"frequency_cm-1": 85, "symmetry": "E2u", "allowed_in": "neither Raman nor infrared", "gruneisen_parameter": 1.1, "slope_cm-1_per_GPa": 3.4, "kinetic_energy_and_motion": "O 45%, Se 38%, Fe 17%; shifts SeO₃ groups"}, {"frequency_cm-1": 98, "symmetry": "E2g", "allowed_in": "Raman", "gruneisen_parameter": -0.1, "slope_cm-1_per_GPa": -0.4, "kinetic_energy_and_motion": "Se 46%, Fe 30%, O 23%"}, {"frequency_cm-1": 99, "symmetry": "E1g", "allowed_in": "Raman", "gruneisen_parameter": 0.2, "slope_cm-1_per_GPa": 0.8, "kinetic_energy_and_motion": "Se 42%, Fe 30%, O 28%"}, {"frequency_cm-1": 107, "symmetry": "E2u", "allowed_in": "neither Raman nor infrared", "gruneisen_parameter": 1.4, "slope_cm-1_per_GPa": 5.1, "kinetic_energy_and_motion": "O 52%, Fe 32%, Se 16%"}, {"frequency_cm-1": 110, "symmetry": "Bu", "allowed_in": "neither Raman nor infrared", "gruneisen_parameter": 1.4, "slope_cm-1_per_GPa": 5.2, "kinetic_energy_and_motion": "Se 67%, O 32%; shifts SeO₃ groups"}, {"frequency_cm-1": 121, "symmetry": "E1g", "allowed_in": "Raman", "gruneisen_parameter": 1.6, "slope_cm-1_per_GPa": 6.4, "kinetic_energy_and_motion": "O 66%, Fe 18%, Se 16%"}, {"frequency_cm-1": 129, "symmetry": "Ag", "allowed_in": "Raman", "gruneisen_parameter": 0.4, "slope_cm-1_per_GPa": 1.9, "kinetic_energy_and_motion": "Se 69%, O 27%; shifts SeO₃ groups"}, {"frequency_cm-1": 149, "symmetry": "Ag", "allowed_in": "Raman", "gruneisen_parameter": 0.4, "slope_cm-1_per_GPa": 1.9, "kinetic_energy_and_motion": "Se 53%, O 36%; shifts SeO₃ groups"}, {"frequency_cm-1": 151, "symmetry": "E2g", "allowed_in": "Raman", "gruneisen_parameter": 1.1, "slope_cm-1_per_GPa": 5.8, "kinetic_energy_and_motion": "Se 65%, O 32%; shifts SeO₃ groups"}, {"frequency_cm-1": 168, "symmetry": "Bg", "allowed_in": "neither Raman nor infrared", "gruneisen_parameter": 0.3, "slope_cm-1_per_GPa": 1.8, "kinetic_energy_and_motion": "O 47%, Se 29%, Fe 24%"}, {"frequency_cm-1": 173, "symmetry": "E1u", "allowed_in": "infrared", "gruneisen_parameter": 0.64, "slope_cm-1_per_GPa": 3.8, "kinetic_energy_and_motion": "Se 68%, O 24%; shifts SeO₃ groups"}, {"frequency_cm-1": 195, "symmetry": "Au", "allowed_in": "infrared", "gruneisen_parameter": 0.38, "slope_cm-1_per_GPa": 2.6, "kinetic_energy_and_motion": "O 70%, Fe 30%; turns SeO₃ groups"}, {"frequency_cm-1": 199, "symmetry": "E1g", "allowed_in": "Raman", "gruneisen_parameter": 0.76, "slope_cm-1_per_GPa": 5.2, "kinetic_energy_and_motion": "O 88%; turns SeO₃ groups"}, {"frequency_cm-1": 201, "symmetry": "Bu", "allowed_in": "neither Raman nor infrared", "gruneisen_parameter": 0.11, "slope_cm-1_per_GPa": 0.8, "kinetic_energy_and_motion": "Se 70%, O 16%; shifts SeO₃ groups"}, {"frequency_cm-1": 201, "symmetry": "Bg", "allowed_in": "neither Raman nor infrared", "gruneisen_parameter": 0.42, "slope_cm-1_per_GPa": 2.9, "kinetic_energy_and_motion": "O 45%, Fe 34%, Se 21%"}, {"frequency_cm-1": 218, "symmetry": "E2g", "allowed_in": "Raman", "gruneisen_parameter": 0.54, "slope_cm-1_per_GPa": 4.0, "kinetic_energy_and_motion": "O 68%, Se 23%"}, {"frequency_cm-1": 222, "symmetry": "Ag", "allowed_in": "Raman", "gruneisen_parameter": 1.28, "slope_cm-1_per_GPa": 9.8, "kinetic_energy_and_motion": "O 66%, Fe 30%"}, {"frequency_cm-1": 226, "symmetry": "E1u", "allowed_in": "infrared", "gruneisen_parameter": 0.37, "slope_cm-1_per_GPa": 2.9, "kinetic_energy_and_motion": "O 69%, Fe 18%"}, {"frequency_cm-1": 227, "symmetry": "E2u", "allowed_in": "neither Raman nor infrared", "gruneisen_parameter": 0.28, "slope_cm-1_per_GPa": 2.2, "kinetic_energy_and_motion": "O 75%; turns SeO₃ groups"}, {"frequency_cm-1": 233, "symmetry": "Au", "allowed_in": "infrared", "gruneisen_parameter": 1.12, "slope_cm-1_per_GPa": 8.9, "kinetic_energy_and_motion": "O 59%, Fe 32%"}, {"frequency_cm-1": 235, "symmetry": "Bu", "allowed_in": "neither Raman nor infrared", "gruneisen_parameter": 1.31, "slope_cm-1_per_GPa": 10.5, "kinetic_energy_and_motion": "O 79%, Fe 20%; turns SeO₃ groups"}, {"frequency_cm-1": 311, "symmetry": "E1u", "allowed_in": "infrared", "gruneisen_parameter": 0.59, "slope_cm-1_per_GPa": 6.3, "kinetic_energy_and_motion": "O 68%, Fe 18%; bends SeO₃ groups"}, {"frequency_cm-1": 320, "symmetry": "Ag", "allowed_in": "Raman", "gruneisen_parameter": 0.69, "slope_cm-1_per_GPa": 7.6, "kinetic_energy_and_motion": "Fe 44%, Se 28%, O 28%"}, {"frequency_cm-1": 321, "symmetry": "Au", "allowed_in": "infrared", "gruneisen_parameter": 0.86, "slope_cm-1_per_GPa": 9.4, "kinetic_energy_and_motion": "O 65%, Se 21%; turns SeO₃ groups"}, {"frequency_cm-1": 324, "symmetry": "E2g", "allowed_in": "Raman", "gruneisen_parameter": 0.4, "slope_cm-1_per_GPa": 4.5, "kinetic_energy_and_motion": "O 74%, Se 17%; bends SeO₃ groups"}, {"frequency_cm-1": 334, "symmetry": "E1g", "allowed_in": "Raman", "gruneisen_parameter": 0.8, "slope_cm-1_per_GPa": 9.1, "kinetic_energy_and_motion": "Fe 44%, O 38%, Se 17%; stretches Fe–O"}, {"frequency_cm-1": 339, "symmetry": "Bu", "allowed_in": "neither Raman nor infrared", "gruneisen_parameter": 0.79, "slope_cm-1_per_GPa": 9.1, "kinetic_energy_and_motion": "Fe 52%, O 33%"}, {"frequency_cm-1": 346, "symmetry": "E2u", "allowed_in": "neither Raman nor infrared", "gruneisen_parameter": 1.05, "slope_cm-1_per_GPa": 12.5, "kinetic_energy_and_motion": "O 57%, Fe 33%; stretches Fe–O"}, {"frequency_cm-1": 350, "symmetry": "Bg", "allowed_in": "neither Raman nor infrared", "gruneisen_parameter": 0.86, "slope_cm-1_per_GPa": 10.3, "kinetic_energy_and_motion": "O 66%, Se 20%; turns SeO₃ groups"}, {"frequency_cm-1": 352, "symmetry": "E1u", "allowed_in": "infrared", "gruneisen_parameter": 0.55, "slope_cm-1_per_GPa": 6.6, "kinetic_energy_and_motion": "O 50%, Fe 27%, Se 23%"}, {"frequency_cm-1": 357, "symmetry": "Bu", "allowed_in": "neither Raman nor infrared", "gruneisen_parameter": 0.22, "slope_cm-1_per_GPa": 2.7, "kinetic_energy_and_motion": "O 90%; bends SeO₃ groups"}, {"frequency_cm-1": 364, "symmetry": "E2g", "allowed_in": "Raman", "gruneisen_parameter": 0.57, "slope_cm-1_per_GPa": 7.1, "kinetic_energy_and_motion": "O 53%, Fe 38%"}, {"frequency_cm-1": 372, "symmetry": "Ag", "allowed_in": "Raman", "gruneisen_parameter": 0.29, "slope_cm-1_per_GPa": 3.7, "kinetic_energy_and_motion": "O 82%; bends SeO₃ groups"}, {"frequency_cm-1": 407, "symmetry": "E2u", "allowed_in": "neither Raman nor infrared", "gruneisen_parameter": 0.26, "slope_cm-1_per_GPa": 3.6, "kinetic_energy_and_motion": "O 88%; bends SeO₃ groups"}, {"frequency_cm-1": 415, "symmetry": "Au", "allowed_in": "infrared", "gruneisen_parameter": 0.29, "slope_cm-1_per_GPa": 4.2, "kinetic_energy_and_motion": "O 88%; bends SeO₃ groups"}, {"frequency_cm-1": 426, "symmetry": "E1u", "allowed_in": "infrared", "gruneisen_parameter": 0.64, "slope_cm-1_per_GPa": 9.4, "kinetic_energy_and_motion": "O 86%; bends SeO₃ groups"}, {"frequency_cm-1": 429, "symmetry": "E1g", "allowed_in": "Raman", "gruneisen_parameter": 0.26, "slope_cm-1_per_GPa": 3.8, "kinetic_energy_and_motion": "O 95%; bends SeO₃ groups"}, {"frequency_cm-1": 433, "symmetry": "E2g", "allowed_in": "Raman", "gruneisen_parameter": 0.49, "slope_cm-1_per_GPa": 7.3, "kinetic_energy_and_motion": "O 77%; bends SeO₃ groups"}, {"frequency_cm-1": 436, "symmetry": "Bg", "allowed_in": "neither Raman nor infrared", "gruneisen_parameter": 0.31, "slope_cm-1_per_GPa": 4.6, "kinetic_energy_and_motion": "O 95%; bends SeO₃ groups"}, {"frequency_cm-1": 451, "symmetry": "Bu", "allowed_in": "neither Raman nor infrared", "gruneisen_parameter": 0.53, "slope_cm-1_per_GPa": 8.3, "kinetic_energy_and_motion": "O 69%, Se 21%; bends SeO₃ groups"}, {"frequency_cm-1": 463, "symmetry": "Ag", "allowed_in": "Raman", "gruneisen_parameter": 0.68, "slope_cm-1_per_GPa": 10.8, "kinetic_energy_and_motion": "O 83%; bends SeO₃ groups"}, {"frequency_cm-1": 631, "symmetry": "E2g", "allowed_in": "Raman", "gruneisen_parameter": 0.34, "slope_cm-1_per_GPa": 7.4, "kinetic_energy_and_motion": "O 81%, Se 18%; stretches Se–O antisymmetrically"}, {"frequency_cm-1": 655, "symmetry": "E1u", "allowed_in": "infrared", "gruneisen_parameter": 0.29, "slope_cm-1_per_GPa": 6.5, "kinetic_energy_and_motion": "O 83%, Se 16%; stretches Se–O antisymmetrically"}, {"frequency_cm-1": 681, "symmetry": "Ag", "allowed_in": "Raman", "gruneisen_parameter": 0.17, "slope_cm-1_per_GPa": 4.1, "kinetic_energy_and_motion": "O 87%; stretches Se–O antisymmetrically"}, {"frequency_cm-1": 726, "symmetry": "E1g", "allowed_in": "Raman", "gruneisen_parameter": 0.15, "slope_cm-1_per_GPa": 3.7, "kinetic_energy_and_motion": "O 85%; stretches Se–O antisymmetrically"}, {"frequency_cm-1": 734, "symmetry": "E2u", "allowed_in": "neither Raman nor infrared", "gruneisen_parameter": 0.15, "slope_cm-1_per_GPa": 3.8, "kinetic_energy_and_motion": "O 84%, Se 16%; stretches Se–O antisymmetrically"}, {"frequency_cm-1": 766, "symmetry": "Bu", "allowed_in": "neither Raman nor infrared", "gruneisen_parameter": 0.08, "slope_cm-1_per_GPa": 2.0, "kinetic_energy_and_motion": "O 89%; stretches Se–O"}, {"frequency_cm-1": 807, "symmetry": "Au", "allowed_in": "infrared", "gruneisen_parameter": 0.02, "slope_cm-1_per_GPa": 0.6, "kinetic_energy_and_motion": "O 88%; stretches Se–O antisymmetrically"}, {"frequency_cm-1": 834, "symmetry": "Bg", "allowed_in": "neither Raman nor infrared", "gruneisen_parameter": 0.06, "slope_cm-1_per_GPa": 1.7, "kinetic_energy_and_motion": "O 85%, Se 15%; stretches Se–O antisymmetrically"}, {"frequency_cm-1": 853, "symmetry": "E1u", "allowed_in": "infrared", "gruneisen_parameter": 0.03, "slope_cm-1_per_GPa": 0.8, "kinetic_energy_and_motion": "O 91%; stretches Se–O symmetrically"}, {"frequency_cm-1": 861, "symmetry": "E2g", "allowed_in": "Raman", "gruneisen_parameter": 0.06, "slope_cm-1_per_GPa": 1.9, "kinetic_energy_and_motion": "O 91%; stretches Se–O symmetrically"}, {"frequency_cm-1": 881, "symmetry": "Ag", "allowed_in": "Raman", "gruneisen_parameter": 0.03, "slope_cm-1_per_GPa": 1.0, "kinetic_energy_and_motion": "O 92%; stretches Se–O symmetrically"}, {"frequency_cm-1": 914, "symmetry": "Bu", "allowed_in": "neither Raman nor infrared", "gruneisen_parameter": 0.07, "slope_cm-1_per_GPa": 2.3, "kinetic_energy_and_motion": "O 90%; stretches Se–O"}], "bulk_modulus_GPa": 29, "percent_change_of_axes_for_1_percent_of_volume": {"a": 0.42, "c": 0.15}}, "structure": {"cell": {"a": 7.942, "c": 7.371}, "sites": [["Fe", "4f", "1/3", "2/3", 0.0467], ["Se", "6h", 0.3056, 0.0331, 0.25], ["O", "6h", 0.1203, 0.5221, 0.25], ["O", "12i", 0.1781, 0.7599, 0.5706]], "relaxed_in": "r²SCAN+U (U = 2.5 eV on Fe)", "starting_structure": "a measured one from the Crystallography Open Database"}, "ground_state": {"method": "r²SCAN+U", "program": "dft", "energy_above_hull_meV_per_atom": 0, "magnetic_order": "antiferromagnetic"}, "notes_on_the_results": {"notes": ["A separate calculation of its harmonic spectrum, by frozen waves, found no imaginary mode at its own wavevectors."]}, "run_times": {"this_property": ["r²SCAN+U relaxation in a fixed cell, 5 runs (28 atoms, 5×5×5 k-mesh, spin-polarised): from 27 s (1 step) to 69 s (7 steps) on 16 vCPUs (AMD EPYC), summing to 3.6 min.", "r²SCAN+U finite-difference Γ-point phonons with their ground state, 3 runs (28 atoms, 4×4×4 k-mesh, spin-polarised): 11 to 13 min each on 16 vCPUs (AMD EPYC), summing to 37 min.", "Together these used 11 vCPU-hours."]}}